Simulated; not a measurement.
{"series": "Binding of CH₃O₃S⁻, to give M(III) with 1 × methanesulfonate, at a net charge of +2", "what_changes": "the element M", "about": "These values are gathered from the members' own records, and the series may have further members that aren't given here. A pair of members is compared in the methods that have both. The methods disagree on it if two put it in opposite orders, each by more than any stated margin, and it's otherwise too close to tell if one is within that margin. Signs are counted likewise. A percentage is null where the mean size is within the margin. Agreement between methods doesn't show that they're right.", "quantities": [{"quantity": "log₁₀ K of binding, with 12 outer waters", "methods_and_checks": ["Single points in def2-TZVPD and SMD water, with any CCSD(T) in a local approximation (DLPNO) and near its basis limit, on B3LYP-D4's structures and vibrations of the lowest forms that a learned potential proposed, at 25 °C. Any CCSD(T) has ωB97M-V's outer waters. All methods share their arrangements, which scatter by about 6 kJ/mol a solute, so small differences between members may be chance. Against 553 binding constants that were measured, or follow from measured constants, ωB97M-V's values with 12 outer waters were 2.5 powers of ten off on average (50% of their mean size), with a mean error of +1.8. The other methods' average misses were: PBE0-D3(BJ) 3.3, r²SCAN-D4 2.9, CCSD(T) 2.5 (on 131). Between like-charged cases that differ only in the ion or the ligand, the 2741 changes were off by 67% of their measured mean size, and 92% of the 1754 of a power of ten or more had the right sign. Within one oxidation state, the 2708 changes were off by 67% of their measured mean size, and 92% of the 1736 of a power of ten or more had the right sign. The check of ωB97M-V, whose marks were 2 powers of ten, 50% and 85%, was missed."], "members": [{"member": "Al", "note": "[Al(H₂O)₆]³⁺ + CH₃O₃S⁻ ⇌ [Al(CH₃O₃S)(H₂O)₅]²⁺ + H₂O.", "ωB97M-V": 1.0, "PBE0-D3(BJ)": 1.1, "r²SCAN-D4": 0.8, "CCSD(T)": 1.1}, {"member": "Fe", "note": "[Fe(H₂O)₆]³⁺ + CH₃O₃S⁻ ⇌ [Fe(CH₃O₃S)(H₂O)₅]²⁺ + H₂O.", "ωB97M-V": 2.8, "PBE0-D3(BJ)": 2.8, "r²SCAN-D4": 2.4}, {"member": "Ga", "note": "[Ga(H₂O)₆]³⁺ + CH₃O₃S⁻ ⇌ [Ga(CH₃O₃S)(H₂O)₅]²⁺ + H₂O.", "ωB97M-V": 1.4, "PBE0-D3(BJ)": 1.0, "r²SCAN-D4": 0.9, "CCSD(T)": 2.0}, {"member": "Ru", "note": "[Ru(H₂O)₆]³⁺ + CH₃O₃S⁻ ⇌ [Ru(CH₃O₃S)(H₂O)₅]²⁺ + H₂O.", "ωB97M-V": 0.6, "PBE0-D3(BJ)": 0.6, "r²SCAN-D4": 0.6}, {"member": "Ce", "note": "[Ce(H₂O)₈]³⁺ + CH₃O₃S⁻ ⇌ [Ce(CH₃O₃S)(H₂O)₈]²⁺.", "ωB97M-V": 3.8, "PBE0-D3(BJ)": 1.1, "r²SCAN-D4": 2.9}], "agreement": {"margin": 0.5, "all methods": {"on_each_member's_sign": {"agree": 5, "disagree": 0}, "on_each_pair's_order": {"agree": 3, "disagree": 1, "too_close_to_tell": 6}}, "PBE0-D3(BJ) against ωB97M-V": {"on_each_member's_sign": {"agree": 5, "disagree": 0}, "on_each_pair's_order": {"agree": 3, "disagree": 1, "too_close_to_tell": 6}, "mean_difference": -0.6, "mean_absolute_difference_as_percent_of_the_mean_size": 33.3, "mean_absolute_difference_in_changes_between_members_as_percent_of_their_mean_size": 73.2}, "r²SCAN-D4 against ωB97M-V": {"on_each_member's_sign": {"agree": 5, "disagree": 0}, "on_each_pair's_order": {"agree": 6, "disagree": 0, "too_close_to_tell": 4}, "mean_difference": -0.4, "mean_absolute_difference_as_percent_of_the_mean_size": 20.8, "mean_absolute_difference_in_changes_between_members_as_percent_of_their_mean_size": 25.6}, "CCSD(T) against ωB97M-V": {"on_each_member's_sign": {"agree": 2, "disagree": 0}, "on_each_pair's_order": {"agree": 0, "disagree": 0, "too_close_to_tell": 1}, "mean_difference": 0.35, "mean_absolute_difference_as_percent_of_the_mean_size": 29.2, "mean_absolute_difference_in_changes_between_members_as_percent_of_their_mean_size": null}}}, {"quantity": "log₁₀ K of binding, with no outer waters", "methods_and_checks": ["Single points in def2-TZVPD and SMD water, with any CCSD(T) in a local approximation (DLPNO) and near its basis limit, on B3LYP-D4's structures and vibrations of the lowest forms that a learned potential proposed, at 25 °C. Each species' form was chosen by ωB97M-V, allowing for outer waters, and so needn't be its lowest without them, or in another method. Against 553 binding constants that were measured, or follow from measured constants, ωB97M-V's values with no outer waters were 9.3 powers of ten off on average (185% of their mean size), with a mean error of +9.3. The other methods' average misses were: PBE0-D3(BJ) 10.0, r²SCAN-D4 10.1, LC-ωPBE-D3(BJ) 10.4, CCSD(T) 9.1 (on 188). Between like-charged cases that differ only in the ion or the ligand, the 2741 changes were off by 121% of their measured mean size, and 93% of the 1754 of a power of ten or more had the right sign. Within one oxidation state, the 2708 changes were off by 120% of their measured mean size, and 93% of the 1736 of a power of ten or more had the right sign. The check of ωB97M-V, whose marks were 2 powers of ten, 50% and 85%, was missed."], "members": [{"member": "Al", "note": "[Al(H₂O)₆]³⁺ + CH₃O₃S⁻ ⇌ [Al(CH₃O₃S)(H₂O)₅]²⁺ + H₂O.", "ωB97M-V": 4.8, "PBE0-D3(BJ)": 5.2, "r²SCAN-D4": 4.9, "LC-ωPBE-D3(BJ)": 5.1, "CCSD(T)": 4.8}, {"member": "Fe", "note": "[Fe(H₂O)₆]³⁺ + CH₃O₃S⁻ ⇌ [Fe(CH₃O₃S)(H₂O)₅]²⁺ + H₂O.", "ωB97M-V": 6.2, "PBE0-D3(BJ)": 7.1, "r²SCAN-D4": 7.7, "LC-ωPBE-D3(BJ)": 6.5}, {"member": "Ga", "note": "[Ga(H₂O)₆]³⁺ + CH₃O₃S⁻ ⇌ [Ga(CH₃O₃S)(H₂O)₅]²⁺ + H₂O.", "ωB97M-V": 4.8, "PBE0-D3(BJ)": 5.3, "r²SCAN-D4": 5.1, "LC-ωPBE-D3(BJ)": 5.0, "CCSD(T)": 5.4}, {"member": "Ru", "note": "[Ru(H₂O)₆]³⁺ + CH₃O₃S⁻ ⇌ [Ru(CH₃O₃S)(H₂O)₅]²⁺ + H₂O.", "ωB97M-V": 6.3, "PBE0-D3(BJ)": 7.1, "r²SCAN-D4": 7.6, "LC-ωPBE-D3(BJ)": 6.3}, {"member": "Ce", "note": "[Ce(H₂O)₈]³⁺ + CH₃O₃S⁻ ⇌ [Ce(CH₃O₃S)(H₂O)₈]²⁺.", "ωB97M-V": 1.7, "PBE0-D3(BJ)": 1.1, "r²SCAN-D4": 2.3, "LC-ωPBE-D3(BJ)": 0.7}], "agreement": {"margin": 0.5, "all methods": {"on_each_member's_sign": {"agree": 5, "disagree": 0}, "on_each_pair's_order": {"agree": 8, "disagree": 0, "too_close_to_tell": 2}}, "PBE0-D3(BJ) against ωB97M-V": {"on_each_member's_sign": {"agree": 5, "disagree": 0}, "on_each_pair's_order": {"agree": 8, "disagree": 0, "too_close_to_tell": 2}, "mean_difference": 0.4, "mean_absolute_difference_as_percent_of_the_mean_size": 13.4, "mean_absolute_difference_in_changes_between_members_as_percent_of_their_mean_size": 32.1}, "r²SCAN-D4 against ωB97M-V": {"on_each_member's_sign": {"agree": 5, "disagree": 0}, "on_each_pair's_order": {"agree": 8, "disagree": 0, "too_close_to_tell": 2}, "mean_difference": 0.76, "mean_absolute_difference_as_percent_of_the_mean_size": 16.0, "mean_absolute_difference_in_changes_between_members_as_percent_of_their_mean_size": 35.8}, "LC-ωPBE-D3(BJ) against ωB97M-V": {"on_each_member's_sign": {"agree": 5, "disagree": 0}, "on_each_pair's_order": {"agree": 8, "disagree": 0, "too_close_to_tell": 2}, "mean_difference": -0.04, "mean_absolute_difference_as_percent_of_the_mean_size": 7.6, "mean_absolute_difference_in_changes_between_members_as_percent_of_their_mean_size": 27.4}, "CCSD(T) against ωB97M-V": {"on_each_member's_sign": {"agree": 2, "disagree": 0}, "on_each_pair's_order": {"agree": 0, "disagree": 0, "too_close_to_tell": 1}, "mean_difference": 0.3, "mean_absolute_difference_as_percent_of_the_mean_size": 6.3, "mean_absolute_difference_in_changes_between_members_as_percent_of_their_mean_size": null}}}, {"quantity": "the product's shortest bond from the centre to that ligand, in Å", "methods_and_checks": ["B3LYP-D4 in C-PCM water, with no outer waters. Each species' form was chosen by ωB97M-V, allowing for outer waters, and so needn't be its lowest without them, or in another method."], "members": [{"member": "Al", "note": "In [Al(CH₃O₃S)(H₂O)₅]²⁺.", "B3LYP-D4": 1.858}, {"member": "Fe", "note": "In [Fe(CH₃O₃S)(H₂O)₅]²⁺.", "B3LYP-D4": 1.923}, {"member": "Ga", "note": "In [Ga(CH₃O₃S)(H₂O)₅]²⁺.", "B3LYP-D4": 1.946}, {"member": "Ru", "note": "In [Ru(CH₃O₃S)(H₂O)₅]²⁺.", "B3LYP-D4": 2.005}, {"member": "Ce", "note": "In [Ce(CH₃O₃S)(H₂O)₈]²⁺.", "B3LYP-D4": 2.572}]}]}